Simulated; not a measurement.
{"formula": "MoNi12Ge3", "space_group": "P4/mmm", "property": "orbital make-up of the electronic states", "method": {"name": "r²SCAN, with Löwdin's projections of the states", "program": "our DFT code", "known_error": "In our tests on 61 crystals, our DFT code and VASP agreed within 0.05 eV on a centre and 1 point on a share nine times in ten, but another choice of orbitals often changes a share by 10 to 60% of itself, and typically moves a centre by 0.1 eV, or by 0.3 for an early metal's d and 0.7 for a metal's p."}, "notes": ["Our DFT code projects the states on free atoms' orbitals, made orthogonal by Löwdin's method, and our own script averages over energy, so counts and shares are approximate.", "A shell's centre is the mean energy of the middle 80% of its filled states, over all its element's atoms, and its marks are the means around their 10% and 90% points. Its count includes its share of the bonds, so a formally empty shell has one too.", "Energies are from the Fermi level, and states are counted down to −12 eV, or −17 for Mo 4d, Ge 4s and Ge 4p. A shell may have gaps between its marks, so its centre is a mean and needn't be a level. Weight in a distant band can pull a mark far out, and the centre too.", "Densities of states are of both spins, and are converged to about 5%, except beside narrow peaks and in dips. Those at the Fermi level are averaged over about 0.1 eV, so beside a steep edge they take in its tail.", "The rest of the states lies in shells that aren't named, such as most elements' outer s, or in no orbital, as between the atoms. Most metals' empty p shells aren't projected on, so their neighbours' counts and shares take in part of that weight."], "values": {"filled_shells": {"Mo 4d": {"electrons_per_atom": 5.4, "centre_eV": -3.9, "lower_mark_eV": -5.8, "upper_mark_eV": -1.1}, "Ni 3d": {"electrons_per_atom": 8.9, "centre_eV": -2.32, "lower_mark_eV": -4.3, "upper_mark_eV": -0.9}, "Ge 4s": {"electrons_per_atom": 1.5, "centre_eV": -10.09, "lower_mark_eV": -12.0, "upper_mark_eV": -4.0}, "Ge 4p": {"electrons_per_atom": 3.1, "centre_eV": -5.13, "lower_mark_eV": -7.5, "upper_mark_eV": -2.3}}, "states_at_the_fermi_level_per_eV_per_atom": 0.58, "mean_states_per_eV_per_atom_in_ranges_from_the_fermi_level": {"−1.5 to 0 eV": 1.41, "−0.3 to 0 eV": 0.43, "0 to 0.3 eV": 0.87, "0 to 1.5 eV": 0.63}, "shares_at_the_fermi_level_percent": {"Ni 3d": 65, "Mo 4d": 22, "Ge 4p": 8, "the rest": 4}, "states_at_the_fermi_level_per_eV_per_atom_of_its_element": {"Mo 4d": 2.01, "Ni 3d": 0.5, "Ge 4s": 0.012, "Ge 4p": 0.26}}, "structure": {"cell": {"a": 3.549, "c": 14.201}, "sites": [["Mo", "1a", 0, 0, 0], ["Ni", "1c", 0.5, 0.5, 0], ["Ni", "1d", 0.5, 0.5, 0.5], ["Ni", "2h", 0.5, 0.5, 0.2508], ["Ni", "4i", 0, 0.5, 0.1261], ["Ni", "4i", 0, 0.5, 0.3758], ["Ge", "1b", 0, 0, 0.5], ["Ge", "2g", 0, 0, 0.2555]], "relaxed_in": "r²SCAN", "starting_structure": "a calculated one from the Alexandria database"}, "ground_state": {"method": "r²SCAN", "program": "our DFT code", "energy_above_hull_meV_per_atom": 28, "magnetic_order": "none"}, "notes_on_the_results": {"notes": ["Within 1.5 eV of the Fermi level the density of states, per eV and atom and averaged over about 0.1 eV, is highest (2.95) at −1.45 eV. It stays above half of that from −1.93 to −0.93 eV, which reaches beyond those 1.5 eV. Within 1.5 eV of the Fermi level it is lowest (0.30) at +1.30 eV."]}, "run_times": {"this_property": ["Our DFT code, r²SCAN single point with density of states (16 atoms, 300 k-points, 1,805-point k-mesh for the density of states): 30 s on 16 vCPUs (AMD EPYC)."]}}